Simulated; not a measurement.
{"material": "amorphous SiO₂/largely crystalline HfO₂ with an oxide layer of 75% Ga and 25% C", "family": "dipole layers between amorphous silica and largely crystalline hafnia", "design": {"dopant": "C", "codopant": "Ga", "share": 75}, "added_cations_1e14_per_cm2": {"C": 1.81, "Ga": 5.44}, "method": "Learned potentials made this structure. NEP89 quenched the two films, and PET-MAD relaxed them, and then, with every mass set to 25 u, melted the middle of the stack at 5000 K, held it at 3200 K for 4.5 ps, cooled it to 1400 K in 9 ps and then to 100 K, and relaxed it. r²SCAN at 500 eV (PAW, Γ point, dipole correction) then relaxed it for up to 12 steps, towards 0.12 eV/Å. Atoms tagged 0 stayed where the potentials put them, and those tagged 2 moved as one body. The undoped stacks' and crystalline oxides' values were calculated beforehand in the DFT code, with the same PAW files. A threshold shift is the vacuum step of a blank, which is the same stack with a layer of HfO₂, less this stack's. In trials with C alone, no chain of bonds joined the silica to the hafnia in 12 of 16 cells. The shift of such a cell is that of two separate faces with the oxide between them, and not of a bonded gate stack. About half of the carbon was free CO₂.", "check_against_measurements": "This method missed its check: for six elements, differences between mean shifts were 0.32 V off, where 0.25 was allowed and predicting no change gives 0.44. That supports a large change's direction, and not its size. The other quantities are unchecked. No measured shift was compared for C. No measured shift was compared for Ga.", "limits": "There is no silicon channel, gate metal or fixed charge, and the layer was put at the interface by hand. The potentials have no explicit long-range electrostatics. PET-MAD's energies favour large dipoles more than r²SCAN's do, so it probably exaggerates differences between layers. The slab's free faces can set its gap. The melt's height is fixed by an assumed volume for each oxide, which the added thickness mostly repeats.", "note": "This is one small glass. Its step scatters from glass to glass by 0.6 to 1.2 V, depending on the layer, so only the mean of many is a prediction. A state's shares are as the DFT code divides it among the atoms, and another division would give other shares.", "zero_of_the_shifts": "The blank only adds HfO₂ to HfO₂, which should shift nothing, yet its vacuum step lies 0.26 ± 0.05 V from that of the stack with no layer, for an unknown cause. So the zero of these shifts is unsure by about that much, and those from the blank were mostly more negative than the measured ones.", "threshold_shift_of_all_cells_V": {"mean": 0.051, "standard_error": 0.082, "cells": 126, "mean_from_the_stack_with_no_layer": 0.314}, "r2SCAN": {"vacuum_step_hafnia_less_silica_eV": -1.356, "slab_gap_eV": 4.114, "highest_filled_state_shares": {"Si": 0.0, "O": 0.95, "Hf": 0.04, "Ga": 0.02, "C": 0.0}, "lowest_empty_state_shares": {"Si": 0.0, "O": 0.41, "Hf": 0.58, "Ga": 0.01, "C": 0.0}, "threshold_shift_V": -0.619, "largest_force_left_eV_per_angstrom": 0.117, "dopants": {"C": {"effective_coordination_number": 2.94, "oxygen_bond_angstrom": 1.283, "share_of_its_oxygens_on_Si": 0.33, "share_of_its_oxygens_on_Hf": 0.17}, "Ga": {"effective_coordination_number": 3.89, "oxygen_bond_angstrom": 1.861, "share_of_its_oxygens_on_Si": 0.42, "share_of_its_oxygens_on_Hf": 0.42}}, "Si_O_Si_bridges": 42, "oxygens_on_one_Si": 12, "O_O_bonds": 0}, "structure_from_the_learned_potentials": {"cell_angstrom": [10.5, 10.5, 29.0], "elements": "Si Si O O O Si O Si Si O O Si O O Si O O O O O O Si O O Si Si Si Si O O O Si O O O O Si O Si O O O O O Si O O O Si O O Si O Si O O Si O O O Si O Si O O O O O Si O Si O O O O Hf O Hf O Hf O O Hf O Hf Hf O O Hf O O O Hf O Hf O Hf O O O Hf O Hf O Hf Hf O Hf O O O O O O O O O O O O Hf O O O O Hf Hf O O Hf O O O Hf Hf Hf O Hf O O Hf O O O O O Ga O O Ga Ga Ga O C C O Ga O O O O Ga O O O", "tags": "011011000100011110110110101111011001110111111100100100111010000011000100212111112222122221121212211111221112212111212121221212121222212221112211111111111111111111111", "positions_angstrom": [[5.265, 9.789, 6.211], [7.524, 5.785, 9.241], [5.579, 3.313, 16.468], [4.364, 3.748, 6.616], [8.642, 5.392, 10.358], [1.024, 6.622, 11.887], [2.082, 4.79, 7.267], [4.171, 7.804, 8.225], [0.012, 1.104, 6.938], [3.769, 9.785, 11.879], [4.382, 6.175, 7.944], [0.307, 8.926, 5.947], [2.952, 1.602, 7.421], [10.096, 0.576, 14.466], [9.195, 8.555, 11.325], [8.324, 4.07, 12.992], [5.202, 3.682, 13.385], [5.263, 8.869, 7.589], [9.693, 3.137, 11.059], [9.749, 9.875, 12.091], [6.665, 4.502, 8.737], [3.722, 8.277, 11.322], [1.804, 2.94, 9.148], [0.81, 10.486, 6.05], [0.323, 10.066, 13.328], [8.231, 9.89, 6.184], [7.955, 5.477, 13.687], [6.513, 7.273, 11.602], [9.188, 6.34, 14.244], [1.569, 0.34, 12.65], [0.596, 0.721, 8.436], [3.306, 5.981, 16.687], [1.366, 5.867, 13.34], [3.448, 6.298, 5.576], [4.139, 8.991, 5.285], [7.615, 8.464, 11.662], [2.849, 0.594, 11.686], [7.105, 2.86, 10.713], [2.056, 1.378, 8.754], [2.279, 7.578, 11.591], [9.375, 8.422, 9.729], [10.236, 1.305, 17.784], [6.508, 6.76, 10.053], [1.792, 2.904, 16.629], [10.026, 4.542, 10.305], [3.577, 1.953, 12.148], [1.498, 8.148, 5.156], [10.365, 4.466, 8.743], [8.268, 2.884, 11.871], [6.758, 9.815, 5.525], [2.825, 8.132, 7.366], [5.949, 3.373, 9.699], [8.307, 6.558, 8.036], [2.994, 7.885, 5.759], [3.954, 8.186, 9.742], [2.609, 0.636, 10.07], [4.186, 3.45, 12.196], [8.932, 0.849, 6.575], [10.115, 7.364, 11.927], [9.318, 9.075, 5.258], [3.603, 5.219, 6.836], [0.397, 2.699, 6.828], [4.455, 2.186, 7.223], [5.073, 0.924, 6.386], [4.753, 3.858, 10.717], [0.787, 5.359, 10.913], [5.297, 2.321, 8.622], [10.45, 8.149, 7.365], [1.056, 3.74, 7.937], [4.992, 7.588, 12.022], [9.045, 8.014, 8.195], [8.076, 9.159, 7.617], [2.112, 5.643, 23.784], [2.218, 9.776, 20.113], [9.108, 5.643, 23.781], [8.906, 8.493, 18.215], [9.364, 9.295, 16.328], [3.75, 6.022, 19.741], [0.402, 4.315, 18.471], [7.411, 0.691, 19.767], [9.101, 2.833, 23.84], [2.106, 0.392, 23.79], [0.359, 1.684, 23.418], [0.363, 0.431, 21.835], [9.188, 3.1, 18.444], [9.114, 9.522, 22.321], [9.112, 0.394, 23.792], [0.358, 3.157, 22.032], [3.86, 6.932, 23.417], [7.344, 9.831, 18.26], [5.381, 7.167, 19.751], [5.609, 8.082, 23.844], [7.326, 5.944, 19.664], [5.605, 0.392, 23.777], [2.276, 8.842, 18.155], [7.367, 0.425, 21.834], [2.11, 4.27, 22.313], [0.302, 9.166, 18.577], [2.225, 4.564, 20.234], [2.893, 4.54, 12.43], [5.785, 3.203, 18.37], [4.007, 9.916, 18.214], [9.105, 4.268, 22.315], [7.346, 5.679, 21.835], [0.339, 5.798, 19.784], [3.921, 0.734, 19.754], [9.234, 1.803, 20.024], [5.603, 4.272, 22.317], [2.112, 2.835, 23.841], [1.969, 7.024, 19.417], [2.11, 8.085, 23.843], [5.633, 9.775, 20.158], [1.903, 1.714, 19.695], [9.008, 4.5, 20.184], [7.364, 8.403, 22.032], [7.005, 0.522, 15.584], [5.605, 5.64, 23.795], [9.011, 9.741, 20.195], [3.848, 0.423, 21.829], [7.448, 2.088, 18.212], [5.61, 9.514, 22.314], [5.602, 2.833, 23.841], [9.453, 6.86, 16.817], [3.861, 8.399, 22.024], [7.187, 7.277, 18.109], [3.855, 1.683, 23.411], [2.257, 3.25, 18.452], [3.857, 3.147, 22.016], [5.622, 4.612, 19.986], [7.359, 6.932, 23.419], [0.363, 8.403, 22.022], [0.364, 5.68, 21.83], [7.352, 3.153, 22.022], [0.276, 0.412, 19.695], [0.362, 6.936, 23.413], [2.111, 9.521, 22.315], [3.864, 5.676, 21.833], [5.666, 8.68, 18.319], [5.708, 1.792, 20.029], [3.635, 4.925, 17.985], [7.355, 1.686, 23.413], [9.115, 8.083, 23.844], [9.556, 3.934, 16.281], [7.608, 4.664, 18.053], [3.719, 7.396, 17.482], [7.431, 9.269, 14.345], [9.801, 7.819, 15.214], [6.952, 6.178, 12.666], [1.673, 3.854, 14.179], [8.403, 5.378, 16.47], [8.205, 0.542, 14.116], [5.379, 4.355, 15.069], [9.212, 6.981, 19.645], [6.79, 9.737, 15.406], [1.984, 4.714, 13.343], [1.761, 9.899, 16.585], [0.845, 4.267, 15.941], [8.055, 1.517, 12.654], [6.062, 9.028, 16.131], [1.717, 5.878, 16.371], [4.192, 5.689, 15.405], [0.146, 0.17, 16.362], [3.991, 2.261, 18.395], [7.119, 5.207, 15.09], [0.535, 8.668, 14.108]]}, "structure_after_r2SCAN": {"cell_angstrom": [10.5, 10.5, 29.0], "elements": "Si Si O O O Si O Si Si O O Si O O Si O O O O O O Si O O Si Si Si Si O O O Si O O O O Si O Si O O O O O Si O O O Si O O Si O Si O O Si O O O Si O Si O O O O O Si O Si O O O O Hf O Hf O Hf O O Hf O Hf Hf O O Hf O O O Hf O Hf O Hf O O O Hf O Hf O Hf Hf O Hf O O O O O O O O O O O O Hf O O O O Hf Hf O O Hf O O O Hf Hf Hf O Hf O O Hf O O O O O Ga O O Ga Ga Ga O C C O Ga O O O O Ga O O O", "tags": "011011000100011110110110101111011001110111111100100100111010000011000100212111112222122221121212211111221112212111212121221212121222212221112211111111111111111111111", "positions_angstrom": [[5.265, 9.789, 6.211], [7.548, 5.766, 9.244], [5.842, 2.975, 16.336], [4.364, 3.748, 6.616], [8.66, 5.345, 10.361], [1.099, 6.518, 11.886], [2.082, 4.79, 7.267], [4.171, 7.804, 8.225], [0.012, 1.104, 6.938], [3.776, 9.739, 11.858], [4.382, 6.175, 7.944], [0.307, 8.926, 5.947], [2.952, 1.602, 7.421], [10.181, 0.422, 14.457], [9.242, 8.473, 11.313], [8.366, 3.965, 12.89], [5.361, 3.454, 13.3], [5.263, 8.869, 7.589], [9.696, 3.018, 10.966], [9.782, 9.802, 12.069], [6.665, 4.502, 8.737], [3.763, 8.226, 11.322], [1.804, 2.937, 9.148], [0.81, 10.486, 6.05], [0.386, 9.962, 13.271], [8.231, 9.89, 6.184], [8.005, 5.36, 13.597], [6.544, 7.193, 11.619], [9.254, 6.252, 14.024], [1.588, 0.296, 12.599], [0.596, 0.721, 8.436], [3.506, 5.62, 16.607], [1.487, 5.797, 13.349], [3.448, 6.298, 5.576], [4.139, 8.991, 5.285], [7.684, 8.337, 11.701], [2.87, 0.55, 11.646], [7.123, 2.737, 10.661], [2.056, 1.378, 8.754], [2.352, 7.462, 11.554], [9.377, 8.423, 9.716], [10.48, 0.979, 17.697], [6.528, 6.729, 10.058], [1.986, 2.577, 16.471], [10.032, 4.467, 10.31], [3.587, 1.916, 12.084], [1.498, 8.148, 5.156], [10.365, 4.466, 8.743], [8.294, 2.753, 11.81], [6.758, 9.815, 5.525], [2.825, 8.132, 7.366], [5.984, 3.347, 9.685], [8.307, 6.558, 8.036], [2.994, 7.885, 5.759], [3.988, 8.178, 9.741], [2.626, 0.601, 10.037], [4.269, 3.373, 12.164], [8.932, 0.849, 6.575], [10.217, 7.3, 11.834], [9.318, 9.075, 5.258], [3.603, 5.219, 6.836], [0.397, 2.699, 6.828], [4.455, 2.186, 7.223], [5.073, 0.924, 6.386], [4.807, 3.848, 10.702], [0.809, 5.207, 10.985], [5.297, 2.321, 8.622], [10.45, 8.149, 7.365], [1.056, 3.74, 7.937], [5.04, 7.572, 12.033], [9.045, 8.014, 8.195], [8.076, 9.159, 7.617], [2.334, 5.232, 23.654], [2.441, 9.378, 19.987], [9.329, 5.232, 23.651], [9.124, 8.141, 18.106], [9.547, 9.035, 16.261], [3.991, 5.618, 19.634], [0.627, 3.929, 18.341], [7.624, 0.315, 19.649], [9.322, 2.422, 23.71], [2.328, -0.019, 23.66], [0.58, 1.273, 23.288], [0.584, 0.02, 21.705], [9.39, 2.74, 18.35], [9.336, 9.111, 22.191], [9.334, -0.017, 23.662], [0.579, 2.746, 21.902], [4.081, 6.522, 23.287], [7.548, 9.462, 18.141], [5.621, 6.76, 19.639], [5.831, 7.672, 23.714], [7.539, 5.576, 19.552], [5.827, -0.019, 23.647], [2.487, 8.453, 18.03], [7.589, 0.014, 21.704], [2.332, 3.859, 22.183], [0.521, 8.782, 18.48], [2.456, 4.152, 20.095], [3.054, 4.516, 12.455], [5.988, 2.814, 18.241], [4.213, 9.526, 18.093], [9.326, 3.857, 22.185], [7.567, 5.268, 21.705], [0.579, 5.41, 19.658], [4.13, 0.34, 19.624], [9.448, 1.414, 19.92], [5.824, 3.861, 22.187], [2.334, 2.424, 23.711], [2.203, 6.625, 19.312], [2.331, 7.674, 23.713], [5.846, 9.374, 20.036], [2.135, 1.316, 19.555], [9.237, 4.103, 20.061], [7.586, 7.992, 21.902], [7.055, 0.273, 15.521], [5.826, 5.23, 23.665], [9.221, 9.345, 20.06], [4.069, 0.012, 21.699], [7.668, 1.723, 18.106], [5.832, 9.103, 22.184], [5.824, 2.422, 23.711], [9.651, 6.565, 16.64], [4.082, 7.988, 21.894], [7.41, 6.907, 17.982], [4.076, 1.272, 23.281], [2.484, 2.853, 18.304], [4.078, 2.736, 21.886], [5.832, 4.21, 19.866], [7.58, 6.521, 23.289], [0.584, 7.992, 21.892], [0.586, 5.269, 21.7], [7.574, 2.742, 21.892], [0.498, 0.035, 19.58], [0.584, 6.525, 23.283], [2.333, 9.11, 22.185], [4.085, 5.265, 21.703], [5.877, 8.3, 18.197], [5.911, 1.399, 19.9], [3.868, 4.532, 17.862], [7.577, 1.275, 23.283], [9.336, 7.672, 23.714], [9.715, 3.642, 16.18], [7.808, 4.308, 17.956], [3.962, 7.014, 17.394], [7.626, 9.07, 14.288], [9.893, 7.625, 15.067], [6.906, 6.035, 12.652], [1.751, 3.734, 14.092], [8.566, 5.087, 16.402], [8.292, 0.393, 14.079], [5.59, 4.069, 14.989], [9.443, 6.572, 19.485], [6.928, 9.484, 15.33], [2.102, 4.64, 13.327], [1.948, 9.534, 16.486], [1.004, 3.979, 15.902], [8.117, 1.404, 12.638], [6.228, 8.715, 16.027], [1.908, 5.567, 16.366], [4.336, 5.338, 15.292], [0.364, -0.126, 16.255], [4.21, 1.853, 18.231], [7.27, 5.025, 15.04], [0.637, 8.546, 14.001]]}, "run_times": ["melt and quench of 2 cells with the learned potential PET-MAD, 64 runs (165 atoms): 2,053 to 5,381 s each on 4 vCPUs (AMD EPYC, Intel Xeon).", "r²SCAN relaxation, 126 runs (165 atoms): 139 to 1,157 s each on 16 vCPUs (AMD EPYC, Intel Xeon).", "HSE06 single point, 4 runs (165 atoms): 400 to 751 s each on 16 vCPUs (AMD EPYC, Intel Xeon)."]}